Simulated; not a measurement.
{"formula": "K3IBrCl", "space_group": "P2_1/m", "property": "Bader charges", "method": {"name": "r²SCAN+rVV10, with Bader's analysis of the density", "program": "our DFT code", "known_error": "In our tests on over 100 crystals, our DFT code's and VASP's mean charges of an element differed by 0.01 e in the median, and by about 0.3 e at most, in perchlorates, where our DFT code's match a calculation with all the electrons."}, "notes": ["A Bader charge is not an oxidation state: in a salt it's usually smaller, and in an alloy it also counts how the atoms share the space.", "Our own script averages the atoms' charges, and gives any maximum of the density on a bond between two like atoms of a non-metal or metalloid to those atoms.", "The values leave out spin–orbit coupling.", "The remaining notes are on the crystal's structure and ground state.", "The gap of a halide in r²SCAN+rVV10 is typically 25 to 35% too narrow, by our tests.", "With spin–orbit coupling a gap in r²SCAN+rVV10 is usually too narrow, so it needn't be nearer the real one than the gap without."], "values": {"mean_charges_e": {"K": 0.84, "I": -0.82, "Br": -0.84, "Cl": -0.85}, "mean_basin_volumes_Å3": {"K": 22.3, "I": 62.0, "Br": 49.1, "Cl": 40.1}}, "structure": {"cell": {"a": 8.033, "b": 4.616, "c": 12.138, "beta": 102.35}, "sites": [["K", "2e", 0.043, 0.25, 0.1621], ["K", "2e", 0.2335, 0.25, 0.5077], ["K", "2e", 0.5618, 0.25, 0.1654], ["I", "2e", 0.6493, 0.25, 0.6908], ["Br", "2e", 0.2358, 0.25, 0.9516], ["Cl", "2e", 0.87, 0.25, 0.3597]], "relaxed_in": "r²SCAN+rVV10", "starting_structure": "a calculated one from the Alexandria database"}, "ground_state": {"method": "r²SCAN+rVV10", "program": "our DFT code", "energy_above_hull_meV_per_atom": 31, "magnetic_order": "none"}, "run_times": {"this_property": ["Our DFT code, r²SCAN+rVV10 single point with Bader charges (12 atoms, 96 k-points): 15 s on 16 vCPUs (Intel Xeon)."]}}